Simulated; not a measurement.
{"subject": "Diffusion of Cu as an interstitial, at charge +1, along the (-111) twin boundary of HfO2 (monoclinic)", "series": ["Interstitials diffusing along the (-111) twin boundary of HfO2 (monoclinic), in which the moving element or its charge changes", "Diffusion of Cu as an interstitial, at charge +1, along grain boundaries of HfO2 (monoclinic), in which the boundary changes"], "method": "Plane-wave PAW r²SCAN, at a cutoff of 540 eV, with no spin–orbit coupling, zero-point energy, tunnelling or entropy. The periodic cell has 360 sites and one defect, 11.9 Å from its images. Its size is fixed, as are the atoms at its second boundary, 17.0 Å away on one side and 14.4 Å on the other side. The perfect crystal's cell has 240 sites, and meshes that are about as dense. A learned potential proposed the defect's forms and the hops between them, some of several atoms at once, within about 4.5 Å of the boundary. An optimiser of ours then relaxed on r²SCAN's forces the forms that might be lowest, and the forms and saddles of the lowest routes, aiming at 0.03 eV/Å, on 2 k-points and with a Gaussian smearing of 0.01 eV. Those runs had no spin. Hops in which atoms pass from site to site in a ring round the cell were left out. Each relaxed hop was traced from end to end, in steps that move no atom by more than about 0.7 Å, so a short one may have no points but its ends and its top. No frequencies were calculated. Each energy is a single point on 2 k-points, with a search for lower electronic states, extrapolated from a smearing of 0.01 eV. In the hybrids that search is the program's lighter one. The other methods are such single points on r²SCAN's deciding structures, on 2 k-points, scaled to their own volume of HfO2: HSE06 (510 eV, lengths × 1), DD-PBE0 (510 eV, lengths × 1.001) and PBEsol (510 eV, lengths × 0.9974). Lengths, charges and moments are r²SCAN's. DD-PBE0 is a dielectric-dependent hybrid, whose share of exact exchange, 0.22, is one over r²SCAN's electronic permittivity of the host. The cell's charge is fixed, on a uniform background, with no correction for its images. Levels are means over the k-points, counted from the perfect crystal's valence edge. One with little share near the defect is the host's. The cell's charge bends the bands, and so shifts them by tenths of an eV or more. A route is a chain of hops that carries Cu on without end, at least partly along the named direction, and its migration barrier is its highest point over that defect's lowest form. Each migration barrier counts from the lowest state in its own cell, so where the boundary binds the mover it can have a higher one than the crystal and still carry more.", "known_errors": "In random cases with a gap, a second search, twice as hard and on another potential, changed the easiest direction's value by 0.14 eV on average (10% of the mean value), and by over 0.1 eV in 2 of 12, and the other direction's by 0.05 eV on average (3% of the mean value), and by over 0.1 eV in 1 of 10. In tests, mostly of metals' grain boundaries, a new search in a cell of about twice the area changed the easiest direction's value by 0.15 eV on average (8% of the mean value), and by over 0.1 eV in 7 of 12, and the other direction's by 0.13 eV on average (6% of the mean value), and by over 0.1 eV in 3 of 11. One ordered boundary or interface at 0 K isn't a real one, which is more disordered and has many routes.", "lab_check": "This sort missed its lab check, of migration barriers in oxides. The mean error of r²SCAN was 2.69 eV for 6 measured activation energies, none in HfO₂ (75% of their size, with all of ours too low). Differences between movers in one oxide were off by 2.33 eV, or 166% of their measured size. A measured one can include the cost of forming the defect, which a migration barrier doesn't.", "clean_boundary": {"method": "r²SCAN", "crystal": "monoclinic", "disorientation_deg": 105.09, "energy_J_m2": 0.937, "excess_volume_A": -0.03, "work_of_separation_J_m2": 1.58, "roomiest_hole_radius_A": 2.1, "roomiest_hole_radius_in_the_bulk_A": 2.03, "repeat_in_coincidence_cells": 1, "found_by": "A search of 1,698 trials on interatomic potentials, ranked by the learned PET-MAD, varied the grains' slide, the boundary's number of atoms and its repeat, at the crystal's composition. r²SCAN relaxed the lowest candidates, and this is the lowest of those that ended soundly, or the simplest that ties with it.", "electron's_potential_in_the_upper_grain_over_the_lower_eV": 0.12}, "gap_of_the_perfect_crystal_eV": {"r²SCAN": 4.59, "HSE06": 5.68, "DD-PBE0": 6.15, "PBEsol": 4.0}, "in_the_perfect_crystal": [{"defect": "Cu as an interstitial", "searched": {"PET-MAD": {"starts": 68, "forms": 1, "paths": 56}, "r²SCAN": {"forms": 1, "paths": 1}}, "forms": [{"form": "A", "Cu": {"neighbours_A": {"O": [1.9, 1.96, 1.97]}, "next_atom_beyond_those_A": 2.41, "Voronoi_volume_A3": 10.0, "Bader_charge_e": 0.65}, "levels": {"r²SCAN": {"highest_filled": {"eV": 1.13, "share_near_the_defect": 0.93}, "lowest_empty": {"eV": 4.7, "share_near_the_defect": 0.32}}, "HSE06": {"highest_filled": {"eV": 0.93, "share_near_the_defect": 0.91}, "lowest_empty": {"eV": 5.81, "share_near_the_defect": 0.3}}}, "over_the_lowest_form_eV": {"r²SCAN": 0.0}}], "main_hops": [{"hop": 1, "between_forms": ["A", "A"], "atoms_that_move_A": [["Cu", 3.27]], "Cu_at_the_top": {"neighbours_A": {"O": [1.81, 1.84, 2.0, 2.05]}, "next_atom_beyond_those_A": 2.39, "Voronoi_volume_A3": 9.9, "Bader_charge_e": 0.66}, "levels": {"r²SCAN": {"highest_filled": {"eV": 0.7, "share_near_the_defect": 0.93}, "lowest_empty": {"eV": 4.7, "share_near_the_defect": 0.21}}, "HSE06": {"highest_filled": {"eV": 0.44, "share_near_the_defect": 0.87}, "lowest_empty": {"eV": 5.82, "share_near_the_defect": 0.2}}}, "top_over_its_two_ends_eV": {"r²SCAN": [1.86, 1.86]}, "top_over_the_lowest_form_eV": {"r²SCAN": 1.86}}], "lowest_route_in_any_direction": {"hops_in_a_repeat": 2, "repeat_A": 5.29, "highest_hop": 1, "migration_barrier_eV": {"r²SCAN": 1.86, "HSE06": 1.89, "DD-PBE0": 1.87, "PBEsol": 1.82}}}], "at_the_boundary": [{"defect": "Cu as an interstitial", "searched": {"PET-MAD": {"starts": 236, "forms": 40, "paths": 197}, "r²SCAN": {"forms": 25, "paths": 10, "further_tops_looked_at": 14}}, "forms": [{"form": "A", "Cu": {"height_A": 0.74, "neighbours_A": {"O": [1.91, 1.94, 1.98, 2.03]}, "next_atom_beyond_those_A": 2.5, "Voronoi_volume_A3": 9.9, "Bader_charge_e": 0.67}, "levels": {"r²SCAN": {"highest_filled": {"eV": 1.38, "share_near_the_defect": 0.94}, "lowest_empty": {"eV": 4.54, "share_near_the_defect": 0.1}}, "HSE06": {"highest_filled": {"eV": 1.06, "share_near_the_defect": 0.93}, "lowest_empty": {"eV": 5.63, "share_near_the_defect": 0.1}}}, "over_the_lowest_form_eV": {"r²SCAN": 0.0}}, {"form": "B", "Cu": {"height_A": 0.66, "neighbours_A": {"O": [1.9, 1.98, 1.99, 2.12]}, "next_atom_beyond_those_A": 2.38, "Voronoi_volume_A3": 9.9, "Bader_charge_e": 0.66}, "levels": {"r²SCAN": {"highest_filled": {"eV": 1.57, "share_near_the_defect": 0.94}, "lowest_empty": {"eV": 4.45, "share_near_the_defect": 0.29}}, "HSE06": {"highest_filled": {"eV": 1.29, "share_near_the_defect": 0.93}, "lowest_empty": {"eV": 5.54, "share_near_the_defect": 0.29}}}, "over_the_lowest_form_eV": {"r²SCAN": 0.03}}, {"form": "C", "Cu": {"height_A": 2.17, "neighbours_A": {"O": [1.95, 1.99, 2.0, 2.08]}, "next_atom_beyond_those_A": 2.5, "Voronoi_volume_A3": 10.0, "Bader_charge_e": 0.65}, "levels": {"r²SCAN": {"highest_filled": {"eV": 1.19, "share_near_the_defect": 0.94}, "lowest_empty": {"eV": 4.49, "share_near_the_defect": 0.29}}}, "over_the_lowest_form_eV": {"r²SCAN": 0.22}}, {"form": "D", "Cu": {"height_A": 2.82, "neighbours_A": {"O": [1.91, 1.97, 2.07, 2.07]}, "next_atom_beyond_those_A": 2.5, "Voronoi_volume_A3": 10.2, "Bader_charge_e": 0.65}, "levels": {"r²SCAN": {"highest_filled": {"eV": 1.15, "share_near_the_defect": 0.93}, "lowest_empty": {"eV": 4.53, "share_near_the_defect": 0.27}}}, "over_the_lowest_form_eV": {"r²SCAN": 0.24}}, {"form": "E", "Cu": {"height_A": 2.26, "neighbours_A": {"O": [1.92, 1.99, 2.04, 2.07]}, "next_atom_beyond_those_A": 2.49, "Voronoi_volume_A3": 10.0, "Bader_charge_e": 0.67}, "levels": {"r²SCAN": {"highest_filled": {"eV": 0.91, "share_near_the_defect": 0.92}, "lowest_empty": {"eV": 4.39, "share_near_the_defect": 0.24}}}, "over_the_lowest_form_eV": {"r²SCAN": 0.56}}, {"form": "F", "Cu": {"height_A": 0.76, "neighbours_A": {"O": [1.93, 1.95, 1.96, 1.99]}, "next_atom_beyond_those_A": 2.52, "Voronoi_volume_A3": 10.1, "Bader_charge_e": 0.66}, "atoms_between_sites": ["Cu", "O"], "host_atoms_well_off_their_sites": 1, "levels": {"r²SCAN": {"highest_filled": {"eV": 1.19, "share_near_the_defect": 0.93}, "lowest_empty": {"eV": 4.46, "share_near_the_defect": 0.14}}}, "over_the_lowest_form_eV": {"r²SCAN": 0.62}}, {"form": "G", "Cu": {"height_A": 0.41, "neighbours_A": {"O": [1.81, 1.83, 2.06]}, "next_atom_beyond_those_A": 2.36, "Voronoi_volume_A3": 10.6, "Bader_charge_e": 0.54}, "levels": {"r²SCAN": {"highest_filled": {"eV": 0.56, "share_near_the_defect": 0.87}, "lowest_empty": {"eV": 4.0, "share_near_the_defect": 0.73}}}, "over_the_lowest_form_eV": {"r²SCAN": 0.63}}, {"form": "H", "Cu": {"height_A": 2.23, "neighbours_A": {"O": [1.92, 2.01, 2.04, 2.05]}, "next_atom_beyond_those_A": 2.51, "Voronoi_volume_A3": 10.2, "Bader_charge_e": 0.66}, "atoms_between_sites": ["Cu", "O"], "host_atoms_well_off_their_sites": 1, "levels": {"r²SCAN": {"highest_filled": {"eV": 0.82, "share_near_the_defect": 0.92}, "lowest_empty": {"eV": 4.35, "share_near_the_defect": 0.18}}}, "over_the_lowest_form_eV": {"r²SCAN": 1.03}}, {"form": "I", "Cu": {"height_A": 0.26, "neighbours_A": {"O": [1.9, 1.94, 1.96, 2.11]}, "next_atom_beyond_those_A": 2.36, "Voronoi_volume_A3": 10.3, "Bader_charge_e": 0.62}, "atoms_between_sites": ["Cu", "O"], "host_atoms_well_off_their_sites": 1, "levels": {"r²SCAN": {"highest_filled": {"eV": 0.87, "share_near_the_defect": 0.9}, "lowest_empty": {"eV": 4.08, "share_near_the_defect": 0.73}}}, "over_the_lowest_form_eV": {"r²SCAN": 1.74}}], "main_hops": [{"hop": 1, "between_forms": ["E", "D"], "atoms_that_move_A": [["Cu", 3.04]], "Cu_at_the_top": {"height_A": 2.26, "neighbours_A": {"O": [1.82, 1.9, 1.91]}, "next_atom_beyond_those_A": 2.2, "Voronoi_volume_A3": 10.1, "Bader_charge_e": 0.67}, "levels": {"r²SCAN": {"highest_filled": {"eV": 0.98, "share_near_the_defect": 0.92}, "lowest_empty": {"eV": 4.44, "share_near_the_defect": 0.39}}}, "top_over_its_two_ends_eV": {"r²SCAN": [1.1, 1.42]}, "top_over_the_lowest_form_eV": {"r²SCAN": 1.66}}, {"hop": 2, "between_forms": ["I", "C"], "atoms_that_move_A": [["Cu", 1.91], ["O", 1.16]], "Cu_at_the_top": {"height_A": 0.63, "neighbours_A": {"O": [1.87, 1.88, 1.97]}, "next_atom_beyond_those_A": 2.34, "Voronoi_volume_A3": 10.2, "Bader_charge_e": 0.63}, "levels": {"r²SCAN": {"highest_filled": {"eV": 0.78, "share_near_the_defect": 0.92}, "lowest_empty": {"eV": 4.26, "share_near_the_defect": 0.74}}}, "top_over_its_two_ends_eV": {"r²SCAN": [0.04, 1.56]}, "top_over_the_lowest_form_eV": {"r²SCAN": 1.77}}, {"hop": 3, "between_forms": ["H", "F"], "atoms_that_move_A": [["Cu", 4.14]], "Cu_at_the_top": {"height_A": 0.99, "neighbours_A": {"O": [1.92, 2.01, 2.02, 2.15, 2.31]}, "next_atom_beyond_those_A": 2.46, "Voronoi_volume_A3": 9.9, "Bader_charge_e": 0.67}, "levels": {"r²SCAN": {"highest_filled": {"eV": 0.93, "share_near_the_defect": 0.94}, "lowest_empty": {"eV": 4.34, "share_near_the_defect": 0.26}}}, "top_over_its_two_ends_eV": {"r²SCAN": [0.87, 1.28]}, "top_over_the_lowest_form_eV": {"r²SCAN": 1.9}}, {"hop": 4, "between_forms": ["G", "I"], "atoms_that_move_A": [["Cu", 2.3], ["O", 1.21]], "Cu_at_the_top": {"height_A": 0.18, "neighbours_A": {"O": [1.88, 1.93, 1.93, 2.02]}, "next_atom_beyond_those_A": 2.41, "Voronoi_volume_A3": 9.1, "Bader_charge_e": 0.66}, "levels": {"r²SCAN": {"highest_filled": {"eV": 1.43, "share_near_the_defect": 0.95}, "lowest_empty": {"eV": 4.45, "share_near_the_defect": 0.54}}, "HSE06": {"highest_filled": {"eV": 1.17, "share_near_the_defect": 0.94}, "lowest_empty": {"eV": 5.55, "share_near_the_defect": 0.54}}}, "top_over_its_two_ends_eV": {"r²SCAN": [1.53, 0.42]}, "top_over_the_lowest_form_eV": {"r²SCAN": 2.16}}], "lowest_route_along_[101]": {"hops_in_a_repeat": 8, "repeat_A": {"[101]": 3.5, "normal to [101]": 6.53}, "highest_hop": 4, "migration_barrier_eV": {"r²SCAN": 2.16, "HSE06": 2.23, "DD-PBE0": 2.2, "PBEsol": 2.12}}, "lowest_route_along_the_normal_to_[101]": {"hops_in_a_repeat": 8, "repeat_A": {"[101]": 3.5, "normal to [101]": 6.53}, "highest_hop": 4, "migration_barrier_eV": {"r²SCAN": 2.16, "HSE06": 2.23, "DD-PBE0": 2.2, "PBEsol": 2.12}}}], "result": {"in the perfect crystal": {"migration_barrier_eV": {"r²SCAN": 1.86, "HSE06": 1.89, "DD-PBE0": 1.87, "PBEsol": 1.82}}, "along [101]": {"migration_barrier_eV": {"r²SCAN": 2.16, "HSE06": 2.23, "DD-PBE0": 2.2, "PBEsol": 2.12}}, "along the normal to [101]": {"migration_barrier_eV": {"r²SCAN": 2.16, "HSE06": 2.23, "DD-PBE0": 2.2, "PBEsol": 2.12}}, "easiest_direction_less_the_perfect_crystal_eV": {"r²SCAN": 0.3, "HSE06": 0.33, "DD-PBE0": 0.33, "PBEsol": 0.31}, "agreement": "The methods agree on the sign. In r²SCAN, HSE06, DD-PBE0 and PBEsol the migration barrier is higher along the boundary. They span 0.03 eV, or 9% of the largest. A charged cell gives no segregation energy, so this doesn't say whether the boundary carries more or less than the crystal. A barrier can be higher only because the defect is bound.", "log10_rates": {"about": "The common logarithm of (kT/h) exp(−E/kT), per second, with that migration barrier as E. The prefactor is assumed, and entropies and correlation are left out, so it may be off by a few powers of ten. It's for a defect that is already there.", "at_400_C": {"easiest direction": {"r²SCAN": -3.0, "HSE06": -3.5, "DD-PBE0": -3.3, "PBEsol": -2.7, "spread": 0.8}, "perfect crystal": {"r²SCAN": -0.8, "HSE06": -1.0, "DD-PBE0": -0.9, "PBEsol": -0.5, "spread": 0.5}}, "at_1000_C": {"easiest direction": {"r²SCAN": 4.9, "HSE06": 4.6, "DD-PBE0": 4.7, "PBEsol": 5.0, "spread": 0.4}, "perfect crystal": {"r²SCAN": 6.1, "HSE06": 5.9, "DD-PBE0": 6.0, "PBEsol": 6.2, "spread": 0.3}}}}, "structures": {"of": "Cu as an interstitial, at the boundary, relaxed in r²SCAN", "cell_A": [[10.2331, -6.5272, 0.0], [9.9524, 6.5272, 0.0], [3.0351, 1.2752, 31.4417]], "boundary_at_z_A": 15.72, "symbols": "O O O Hf O O Hf O Hf Hf Hf O O O O O O O O Hf O O Hf O Hf Hf Hf O O O O O O O O Hf O O Hf O Hf Hf Hf O O O O O Hf Hf O Hf O O O O O O Hf O Hf Hf O Hf O O O O O O Hf O Hf Hf O Hf O O O O O O Hf O Hf Hf O Hf O O O O O O Hf O Hf Hf Hf O O O O O O O O Hf Hf Hf O Hf O O O O O O Hf O Hf Hf O Hf O O O O O O Hf O Hf Hf O Hf O O O O O O Hf O Hf Hf O Hf O O O O Hf Hf O Hf O O O O O O Hf O Hf Hf O Hf O O O O O O Hf O Hf Hf O Hf O O O O O O Hf O Hf Hf O Hf O O O O O O Hf O Hf Hf Hf O O O O O O O O Hf Hf Hf O Hf O O O O O O Hf O Hf Hf O Hf O O O O O O Hf O Hf Hf O Hf O O O O O O Hf O Hf Hf O Hf O O O O Hf Hf O Hf O O O O O O Hf O Hf Hf O Hf O O O O O O Hf O Hf Hf O Hf O O O O O O Hf O Hf Hf O Hf O O O O O O Hf O Hf Hf Hf O O O O O O O O Hf Hf Hf O Hf O O O O O O Hf O Hf Hf O Hf O O O O O O Hf O Hf Hf O Hf O O O O O O Hf O Hf Hf O Hf O O O O Cu", "lowest_form_A": [[1.64, 0.7, 0.04], [6.51, 3.79, 0.26], [9.49, 5.94, 0.46], [6.44, 1.58, 0.52], [11.15, 6.3, 28.29], [6.61, 3.23, 28.53], [6.33, 5.41, 28.83], [6.54, 7.48, 28.91], [8.05, 1.82, 29.11], [4.75, 2.41, 29.32], [9.6, 5.37, 29.49], [9.45, 7.44, 29.64], [9.53, 3.21, 29.77], [4.9, 4.57, 30.09], [7.65, 5.57, 30.31], [7.56, 2.6, 31.12], [8.37, 0.7, 0.04], [13.23, 3.79, 0.26], [16.22, 5.94, 0.46], [13.17, 1.58, 0.52], [17.88, 6.3, 28.29], [13.34, 3.23, 28.53], [13.06, 5.41, 28.83], [13.27, 7.48, 28.91], [14.78, 1.82, 29.11], [11.48, 2.41, 29.32], [16.33, 5.37, 29.49], [16.18, 7.44, 29.64], [16.26, 3.21, 29.77], [11.63, 4.57, 30.09], [14.38, 5.57, 30.31], [14.29, 2.6, 31.12], [15.1, 0.7, 0.04], [19.96, 3.79, 0.26], [22.94, 5.94, 0.46], [19.9, 1.58, 0.52], [24.6, 6.3, 28.29], [20.07, 3.23, 28.53], [19.79, 5.41, 28.83], [20.0, 7.48, 28.91], [21.51, 1.82, 29.11], [18.21, 2.41, 29.32], [23.06, 5.37, 29.49], [22.9, 7.44, 29.64], [22.98, 3.21, 29.77], [18.35, 4.57, 30.09], [21.11, 5.57, 30.31], [21.02, 2.6, 31.12], [4.77, 5.14, 0.73], [8.29, 4.45, 1.12], [3.48, 3.58, 1.23], [3.26, 1.54, 1.24], [6.7, 5.9, 1.57], [8.0, 2.43, 1.82], [5.22, 1.61, 2.14], [4.5, 5.6, 2.78], [8.44, 4.76, 3.16], [3.03, 1.33, 3.41], [6.44, 5.67, 3.69], [6.27, 3.63, 3.81], [8.22, 2.71, 3.96], [4.98, 2.08, 4.13], [6.93, 1.19, 4.32], [3.24, 5.68, 4.38], [3.47, 3.49, 4.7], [7.97, 6.58, 4.9], [5.16, 5.77, 5.28], [8.02, 3.19, 5.95], [5.21, 2.36, 6.32], [9.72, 5.46, 6.54], [3.23, 3.27, 6.84], [3.04, 1.24, 6.95], [4.99, 0.34, 7.07], [4.97, 6.21, 7.27], [6.92, 5.32, 7.42], [6.72, 3.28, 7.52], [6.97, 1.09, 7.83], [4.74, 4.2, 8.06], [8.66, 3.36, 8.43], [4.8, 0.8, 9.07], [5.2, 6.5, 9.47], [6.49, 3.06, 9.68], [6.72, 0.88, 9.98], [9.75, 5.37, 10.06], [4.98, 4.49, 10.23], [8.46, 3.84, 10.4], [3.68, 2.94, 10.56], [3.52, 0.92, 10.63], [6.93, 5.22, 10.98], [8.24, 1.79, 11.22], [5.45, 0.96, 11.59], [4.73, 4.92, 12.25], [8.69, 4.12, 12.56], [3.26, 0.68, 12.76], [6.69, 5.01, 13.14], [6.49, 2.98, 13.16], [8.41, 2.1, 13.26], [5.2, 1.43, 13.65], [3.51, 4.96, 13.87], [7.21, 0.62, 13.92], [3.43, 2.75, 14.13], [8.3, 5.85, 14.35], [5.42, 5.23, 14.71], [5.33, 2.24, 15.53], [8.1, 3.25, 15.76], [10.22, 4.6, 16.05], [6.76, 6.88, 16.22], [3.38, 2.44, 16.36], [8.24, 5.39, 16.52], [4.94, 5.97, 16.75], [9.67, 6.86, 16.92], [6.65, 2.4, 17.02], [6.38, 4.57, 17.32], [8.56, 1.51, 17.56], [4.61, 2.54, 17.95], [8.58, 4.83, 18.49], [4.65, 5.67, 18.89], [6.84, 2.6, 19.18], [6.62, 4.78, 19.46], [6.83, 6.83, 19.53], [8.35, 1.18, 19.71], [4.86, 1.87, 19.9], [2.9, 2.74, 20.1], [9.84, 4.77, 20.12], [9.6, 6.96, 20.44], [5.1, 3.88, 20.67], [7.91, 4.71, 21.02], [11.79, 7.22, 21.69], [4.64, 1.56, 22.06], [10.08, 4.99, 22.28], [9.85, 7.17, 22.59], [6.82, 2.69, 22.66], [4.86, 3.58, 22.85], [8.12, 4.23, 23.02], [6.16, 5.12, 23.2], [6.36, 7.16, 23.29], [9.62, 2.82, 23.58], [8.34, 6.25, 23.79], [11.14, 7.11, 24.17], [5.07, 3.09, 24.83], [7.88, 3.92, 25.19], [6.6, 7.38, 25.43], [9.86, 3.04, 25.75], [10.08, 5.08, 25.75], [8.12, 5.94, 25.97], [11.36, 6.62, 26.16], [9.39, 7.5, 26.34], [6.37, 3.02, 26.4], [6.14, 5.21, 26.67], [8.34, 2.12, 26.97], [4.41, 2.98, 27.35], [8.37, 5.26, 27.89], [11.5, 5.14, 0.73], [15.01, 4.45, 1.12], [10.21, 3.58, 1.23], [9.99, 1.54, 1.24], [13.43, 5.9, 1.57], [14.73, 2.43, 1.82], [11.95, 1.61, 2.14], [11.22, 5.6, 2.78], [15.17, 4.76, 3.16], [9.75, 1.33, 3.41], [13.16, 5.67, 3.69], [13.0, 3.63, 3.8], [14.95, 2.71, 3.96], [11.71, 2.08, 4.13], [13.66, 1.19, 4.32], [9.97, 5.68, 4.38], [10.2, 3.49, 4.7], [14.7, 6.58, 4.9], [11.89, 5.77, 5.28], [14.74, 3.19, 5.95], [11.94, 2.36, 6.32], [16.45, 5.46, 6.54], [9.96, 3.27, 6.84], [9.76, 1.23, 6.95], [11.71, 0.34, 7.08], [11.69, 6.22, 7.27], [13.64, 5.32, 7.43], [13.45, 3.29, 7.52], [13.69, 1.09, 7.83], [11.46, 4.2, 8.05], [15.39, 3.36, 8.41], [11.51, 0.77, 9.09], [11.92, 6.52, 9.47], [13.21, 3.06, 9.67], [13.44, 0.87, 9.96], [16.48, 5.37, 10.05], [11.69, 4.48, 10.22], [15.2, 3.84, 10.37], [10.41, 2.92, 10.57], [10.24, 0.88, 10.67], [13.67, 5.25, 10.9], [14.97, 1.79, 11.18], [12.18, 0.94, 11.59], [11.47, 4.96, 12.22], [15.39, 4.13, 12.53], [9.98, 0.64, 12.81], [13.48, 5.14, 12.99], [13.18, 2.97, 13.08], [15.13, 2.07, 13.18], [11.89, 1.36, 13.61], [10.23, 4.99, 13.84], [13.91, 0.61, 13.89], [10.2, 2.75, 14.14], [15.04, 5.88, 14.33], [12.15, 5.33, 14.66], [12.07, 2.13, 15.58], [14.78, 3.25, 15.9], [16.9, 4.6, 16.07], [13.49, 6.89, 16.24], [10.1, 2.42, 16.38], [14.97, 5.42, 16.57], [11.65, 6.02, 16.78], [16.4, 6.86, 16.94], [13.37, 2.3, 17.18], [13.08, 4.58, 17.37], [15.3, 1.47, 17.6], [11.34, 2.5, 17.98], [15.29, 4.84, 18.52], [11.35, 5.7, 18.89], [13.57, 2.59, 19.24], [13.33, 4.8, 19.48], [13.54, 6.84, 19.52], [15.11, 1.16, 19.75], [11.58, 1.86, 19.94], [9.62, 2.73, 20.1], [16.58, 4.77, 20.13], [16.34, 6.95, 20.43], [11.81, 3.9, 20.67], [14.64, 4.72, 21.03], [18.52, 7.22, 21.69], [11.36, 1.56, 22.07], [16.81, 4.98, 22.28], [16.57, 7.17, 22.59], [13.54, 2.69, 22.66], [11.59, 3.58, 22.86], [14.84, 4.23, 23.02], [12.89, 5.12, 23.2], [13.09, 7.17, 23.28], [16.35, 2.82, 23.58], [15.07, 6.25, 23.79], [17.86, 7.11, 24.17], [11.8, 3.09, 24.83], [14.61, 3.92, 25.19], [13.32, 7.38, 25.42], [16.59, 3.04, 25.75], [16.81, 5.08, 25.75], [14.85, 5.94, 25.96], [18.08, 6.62, 26.16], [16.11, 7.5, 26.34], [13.1, 3.02, 26.4], [12.87, 5.21, 26.67], [15.07, 2.13, 26.97], [11.14, 2.98, 27.35], [15.1, 5.26, 27.89], [18.23, 5.14, 0.73], [21.74, 4.45, 1.12], [16.94, 3.58, 1.23], [16.72, 1.54, 1.24], [20.16, 5.9, 1.57], [21.46, 2.43, 1.82], [18.68, 1.61, 2.14], [17.95, 5.6, 2.78], [21.9, 4.76, 3.16], [16.48, 1.33, 3.41], [19.89, 5.67, 3.69], [19.73, 3.63, 3.81], [21.68, 2.71, 3.96], [18.44, 2.08, 4.13], [20.39, 1.19, 4.32], [16.69, 5.68, 4.38], [16.92, 3.49, 4.69], [21.43, 6.58, 4.9], [18.62, 5.78, 5.28], [21.47, 3.19, 5.95], [18.67, 2.36, 6.32], [23.18, 5.46, 6.54], [16.69, 3.27, 6.83], [16.49, 1.23, 6.95], [18.44, 0.34, 7.07], [18.42, 6.21, 7.27], [20.37, 5.32, 7.43], [20.18, 3.28, 7.52], [20.42, 1.1, 7.83], [18.19, 4.2, 8.05], [22.12, 3.37, 8.43], [18.25, 0.77, 9.08], [18.66, 6.51, 9.48], [19.93, 3.06, 9.67], [20.17, 0.88, 9.98], [23.21, 5.37, 10.06], [18.43, 4.48, 10.23], [21.9, 3.85, 10.4], [17.13, 2.92, 10.56], [16.99, 0.88, 10.66], [20.37, 5.22, 10.98], [21.69, 1.81, 11.2], [18.91, 0.96, 11.59], [18.17, 4.92, 12.25], [22.12, 4.12, 12.56], [16.71, 0.65, 12.8], [20.13, 5.0, 13.14], [19.92, 2.97, 13.16], [21.85, 2.11, 13.24], [18.63, 1.41, 13.65], [16.96, 4.97, 13.88], [20.63, 0.6, 13.89], [16.84, 2.76, 14.14], [21.76, 5.84, 14.35], [18.86, 5.22, 14.72], [18.77, 2.24, 15.52], [21.54, 3.26, 15.77], [23.64, 4.59, 16.06], [20.21, 6.88, 16.21], [16.84, 2.42, 16.37], [21.68, 5.37, 16.53], [18.38, 5.99, 16.74], [23.13, 6.81, 16.98], [20.1, 2.4, 17.02], [19.82, 4.57, 17.32], [22.01, 1.52, 17.56], [18.07, 2.53, 17.95], [22.02, 4.82, 18.5], [18.09, 5.68, 18.88], [20.28, 2.6, 19.18], [20.07, 4.78, 19.46], [20.27, 6.83, 19.53], [21.8, 1.2, 19.72], [18.32, 1.87, 19.91], [16.36, 2.73, 20.1], [23.3, 4.77, 20.12], [23.06, 6.94, 20.44], [18.55, 3.89, 20.66], [21.36, 4.71, 21.02], [25.26, 7.22, 21.71], [18.1, 1.56, 22.07], [23.54, 4.98, 22.28], [23.31, 7.17, 22.6], [20.27, 2.69, 22.66], [18.32, 3.58, 22.85], [21.57, 4.23, 23.02], [19.62, 5.12, 23.2], [19.81, 7.16, 23.28], [23.08, 2.82, 23.58], [21.8, 6.25, 23.79], [24.6, 7.11, 24.17], [18.53, 3.09, 24.83], [21.34, 3.92, 25.19], [20.05, 7.38, 25.42], [23.32, 3.04, 25.74], [23.54, 5.08, 25.75], [21.58, 5.94, 25.96], [24.81, 6.62, 26.16], [22.84, 7.5, 26.34], [19.83, 3.02, 26.4], [19.6, 5.21, 26.67], [21.8, 2.13, 26.97], [17.87, 2.98, 27.35], [21.83, 5.27, 27.89], [13.08, 3.68, 14.98]], "top_of_the_easiest_route_A": [[1.64, 0.7, 0.04], [6.51, 3.79, 0.26], [9.49, 5.94, 0.46], [6.44, 1.58, 0.52], [11.15, 6.3, 28.29], [6.61, 3.23, 28.53], [6.33, 5.41, 28.83], [6.54, 7.48, 28.91], [8.05, 1.82, 29.11], [4.75, 2.41, 29.32], [9.6, 5.37, 29.49], [9.45, 7.44, 29.64], [9.53, 3.21, 29.77], [4.9, 4.57, 30.09], [7.65, 5.57, 30.31], [7.56, 2.6, 31.12], [8.37, 0.7, 0.04], [13.23, 3.79, 0.26], [16.22, 5.94, 0.46], [13.17, 1.58, 0.52], [17.88, 6.3, 28.29], [13.34, 3.23, 28.53], [13.06, 5.41, 28.83], [13.27, 7.48, 28.91], [14.78, 1.82, 29.11], [11.48, 2.41, 29.32], [16.33, 5.37, 29.49], [16.18, 7.44, 29.64], [16.26, 3.21, 29.77], [11.63, 4.57, 30.09], [14.38, 5.57, 30.31], [14.29, 2.6, 31.12], [15.1, 0.7, 0.04], [19.96, 3.79, 0.26], [22.94, 5.94, 0.46], [19.9, 1.58, 0.52], [24.6, 6.3, 28.29], [20.07, 3.23, 28.53], [19.79, 5.41, 28.83], [20.0, 7.48, 28.91], [21.51, 1.82, 29.11], [18.21, 2.41, 29.32], [23.06, 5.37, 29.49], [22.9, 7.44, 29.64], [22.98, 3.21, 29.77], [18.35, 4.57, 30.09], [21.11, 5.57, 30.31], [21.02, 2.6, 31.12], [4.77, 5.14, 0.73], [8.28, 4.45, 1.12], [3.48, 3.58, 1.24], [3.26, 1.54, 1.24], [6.7, 5.91, 1.57], [8.0, 2.43, 1.82], [5.22, 1.61, 2.14], [4.49, 5.61, 2.78], [8.44, 4.77, 3.16], [3.02, 1.34, 3.41], [6.43, 5.68, 3.69], [6.27, 3.64, 3.8], [8.22, 2.72, 3.96], [4.98, 2.09, 4.12], [6.93, 1.2, 4.33], [3.23, 5.69, 4.38], [3.46, 3.5, 4.69], [7.97, 6.59, 4.9], [5.16, 5.78, 5.28], [8.01, 3.21, 5.94], [5.21, 2.38, 6.31], [9.71, 5.48, 6.53], [3.23, 3.29, 6.84], [3.02, 1.25, 6.92], [4.98, 0.36, 7.06], [4.96, 6.23, 7.27], [6.91, 5.34, 7.43], [6.72, 3.31, 7.51], [6.96, 1.12, 7.81], [4.73, 4.22, 8.06], [8.66, 3.38, 8.42], [4.78, 0.83, 9.05], [5.19, 6.54, 9.47], [6.48, 3.1, 9.67], [6.72, 0.9, 9.92], [9.74, 5.4, 10.05], [4.97, 4.52, 10.23], [8.45, 3.87, 10.4], [3.68, 2.96, 10.62], [3.49, 0.9, 10.61], [6.93, 5.28, 10.96], [8.23, 1.82, 11.19], [5.44, 0.99, 11.51], [4.71, 5.03, 12.22], [8.7, 4.14, 12.55], [3.27, 0.7, 12.76], [6.7, 5.14, 13.13], [6.49, 3.11, 12.98], [8.39, 2.12, 13.21], [5.14, 1.74, 13.37], [3.5, 5.06, 13.84], [7.02, 0.68, 13.8], [3.43, 2.87, 14.06], [8.31, 5.88, 14.35], [5.41, 5.27, 14.69], [5.38, 2.49, 15.45], [8.09, 3.26, 15.77], [10.19, 4.6, 16.07], [6.78, 6.84, 16.22], [3.3, 2.54, 16.35], [8.26, 5.38, 16.53], [4.94, 5.97, 16.76], [9.7, 6.85, 16.91], [6.66, 2.44, 17.05], [6.37, 4.56, 17.34], [8.54, 1.5, 17.55], [4.61, 2.47, 17.92], [8.58, 4.83, 18.5], [4.64, 5.66, 18.89], [6.83, 2.6, 19.18], [6.62, 4.78, 19.48], [6.82, 6.82, 19.54], [8.36, 1.18, 19.72], [4.86, 1.85, 19.89], [2.91, 2.72, 20.1], [9.86, 4.77, 20.11], [9.61, 6.94, 20.43], [5.1, 3.88, 20.66], [7.92, 4.7, 21.02], [11.8, 7.21, 21.69], [4.64, 1.55, 22.06], [10.09, 4.98, 22.28], [9.86, 7.16, 22.59], [6.82, 2.68, 22.66], [4.87, 3.57, 22.85], [8.12, 4.22, 23.02], [6.16, 5.11, 23.19], [6.36, 7.16, 23.29], [9.63, 2.82, 23.58], [8.35, 6.24, 23.8], [11.14, 7.11, 24.17], [5.08, 3.08, 24.83], [7.88, 3.92, 25.19], [6.6, 7.38, 25.43], [9.86, 3.03, 25.75], [10.08, 5.07, 25.75], [8.12, 5.94, 25.96], [11.36, 6.62, 26.16], [9.39, 7.5, 26.34], [6.37, 3.02, 26.4], [6.14, 5.2, 26.67], [8.34, 2.12, 26.97], [4.41, 2.98, 27.35], [8.37, 5.26, 27.89], [11.5, 5.14, 0.73], [15.01, 4.45, 1.12], [10.21, 3.58, 1.24], [9.99, 1.54, 1.24], [13.43, 5.91, 1.57], [14.73, 2.43, 1.82], [11.95, 1.61, 2.14], [11.22, 5.61, 2.78], [15.17, 4.77, 3.16], [9.75, 1.34, 3.41], [13.16, 5.68, 3.68], [13.0, 3.64, 3.79], [14.95, 2.72, 3.96], [11.71, 2.09, 4.13], [13.66, 1.2, 4.32], [9.96, 5.69, 4.38], [10.19, 3.5, 4.69], [14.7, 6.59, 4.89], [11.89, 5.77, 5.28], [14.74, 3.21, 5.94], [11.94, 2.38, 6.32], [16.44, 5.48, 6.53], [9.95, 3.29, 6.83], [9.76, 1.25, 6.94], [11.72, 0.36, 7.08], [11.68, 6.23, 7.26], [13.64, 5.34, 7.42], [13.44, 3.3, 7.51], [13.68, 1.11, 7.83], [11.46, 4.22, 8.05], [15.38, 3.38, 8.41], [11.51, 0.8, 9.08], [11.91, 6.53, 9.45], [13.2, 3.09, 9.67], [13.44, 0.9, 9.97], [16.47, 5.4, 10.03], [11.69, 4.5, 10.22], [15.17, 3.88, 10.38], [10.4, 2.95, 10.56], [10.24, 0.91, 10.66], [13.64, 5.26, 10.94], [14.96, 1.82, 11.2], [12.17, 0.98, 11.59], [11.45, 4.96, 12.22], [15.41, 4.15, 12.5], [9.95, 0.68, 12.79], [13.4, 5.05, 13.13], [13.21, 3.01, 13.16], [15.13, 2.14, 13.23], [11.9, 1.45, 13.64], [10.24, 4.99, 13.84], [13.9, 0.66, 13.91], [10.15, 2.76, 14.13], [15.0, 5.54, 14.49], [12.12, 5.17, 14.68], [12.05, 2.24, 15.53], [14.86, 3.1, 15.84], [17.0, 4.48, 16.2], [13.17, 7.12, 15.87], [10.11, 2.45, 16.35], [15.07, 5.01, 16.64], [11.65, 6.01, 16.7], [16.37, 6.81, 17.0], [13.34, 2.31, 17.06], [13.13, 4.61, 17.3], [15.3, 1.44, 17.6], [11.34, 2.53, 17.96], [15.32, 4.72, 18.59], [11.38, 5.68, 18.87], [13.56, 2.59, 19.19], [13.34, 4.78, 19.48], [13.56, 6.82, 19.5], [15.09, 1.17, 19.72], [11.59, 1.85, 19.92], [9.63, 2.73, 20.09], [16.6, 4.76, 20.18], [16.34, 6.95, 20.43], [11.83, 3.88, 20.67], [14.63, 4.72, 21.05], [18.52, 7.21, 21.69], [11.37, 1.56, 22.06], [16.82, 4.98, 22.3], [16.58, 7.17, 22.59], [13.55, 2.68, 22.66], [11.59, 3.57, 22.86], [14.84, 4.22, 23.03], [12.89, 5.11, 23.21], [13.09, 7.16, 23.28], [16.36, 2.81, 23.58], [15.07, 6.25, 23.79], [17.87, 7.11, 24.17], [11.8, 3.08, 24.83], [14.61, 3.92, 25.19], [13.33, 7.38, 25.43], [16.59, 3.03, 25.75], [16.81, 5.07, 25.75], [14.85, 5.94, 25.96], [18.08, 6.62, 26.16], [16.12, 7.5, 26.34], [13.1, 3.02, 26.4], [12.87, 5.2, 26.67], [15.07, 2.12, 26.97], [11.14, 2.98, 27.35], [15.1, 5.26, 27.89], [18.23, 5.14, 0.73], [21.74, 4.45, 1.12], [16.94, 3.58, 1.23], [16.72, 1.54, 1.24], [20.16, 5.91, 1.57], [21.46, 2.43, 1.82], [18.68, 1.61, 2.14], [17.95, 5.61, 2.78], [21.9, 4.77, 3.16], [16.48, 1.34, 3.41], [19.9, 5.68, 3.68], [19.73, 3.64, 3.8], [21.68, 2.72, 3.96], [18.43, 2.09, 4.12], [20.39, 1.2, 4.33], [16.69, 5.69, 4.37], [16.92, 3.5, 4.69], [21.43, 6.59, 4.9], [18.62, 5.78, 5.28], [21.47, 3.22, 5.95], [18.67, 2.38, 6.32], [23.17, 5.48, 6.54], [16.68, 3.29, 6.83], [16.49, 1.25, 6.93], [18.44, 0.36, 7.07], [18.42, 6.23, 7.26], [20.37, 5.34, 7.43], [20.18, 3.3, 7.52], [20.41, 1.11, 7.82], [18.19, 4.22, 8.04], [22.13, 3.36, 8.43], [18.24, 0.82, 9.07], [18.66, 6.53, 9.46], [19.93, 3.1, 9.67], [20.16, 0.9, 9.96], [23.2, 5.39, 10.04], [18.42, 4.51, 10.21], [21.9, 3.88, 10.4], [17.12, 2.96, 10.55], [16.97, 0.92, 10.65], [20.36, 5.25, 10.97], [21.68, 1.83, 11.2], [18.91, 1.0, 11.58], [18.17, 4.95, 12.23], [22.1, 4.18, 12.54], [16.72, 0.71, 12.8], [20.14, 5.06, 13.12], [19.93, 3.02, 13.18], [21.86, 2.13, 13.23], [18.67, 1.45, 13.64], [16.96, 4.97, 13.84], [20.65, 0.62, 13.86], [16.9, 2.81, 14.13], [21.73, 5.9, 14.35], [18.81, 5.32, 14.71], [18.81, 2.21, 15.53], [21.52, 3.29, 15.79], [23.63, 4.66, 16.02], [20.22, 6.89, 16.25], [16.9, 2.34, 16.37], [21.67, 5.4, 16.53], [18.41, 5.98, 16.77], [23.11, 6.84, 16.97], [20.11, 2.38, 17.06], [19.82, 4.57, 17.33], [22.02, 1.55, 17.62], [18.1, 2.46, 17.97], [22.03, 4.81, 18.49], [18.09, 5.68, 18.9], [20.29, 2.6, 19.21], [20.08, 4.78, 19.48], [20.27, 6.83, 19.5], [21.81, 1.18, 19.71], [18.33, 1.85, 19.93], [16.37, 2.72, 20.13], [23.31, 4.76, 20.12], [23.07, 6.94, 20.43], [18.56, 3.88, 20.68], [21.37, 4.71, 21.03], [25.25, 7.21, 21.7], [18.11, 1.55, 22.08], [23.54, 4.97, 22.28], [23.31, 7.16, 22.59], [20.28, 2.68, 22.66], [18.33, 3.57, 22.87], [21.58, 4.22, 23.02], [19.62, 5.12, 23.2], [19.82, 7.16, 23.28], [23.08, 2.82, 23.58], [21.8, 6.24, 23.79], [24.6, 7.1, 24.17], [18.53, 3.08, 24.84], [21.34, 3.92, 25.19], [20.05, 7.38, 25.42], [23.32, 3.03, 25.75], [23.54, 5.07, 25.75], [21.58, 5.94, 25.96], [24.81, 6.62, 26.16], [22.84, 7.5, 26.34], [19.83, 3.02, 26.4], [19.6, 5.2, 26.67], [21.8, 2.12, 26.97], [17.87, 2.98, 27.35], [21.83, 5.26, 27.89], [5.21, 0.63, 15.54]]}, "run_times": ["search for forms and paths on the learned potential PET-MAD (361 atoms): 19,184 s on 16 vCPUs (AMD EPYC 9755).", "r²SCAN relaxations of forms, paths and saddles in the DFT code, 60 runs (361 atoms): 15 to 323 s each on one H100.", "search for forms and paths on the learned potential PET-MAD, 10 runs (241 to 361 atoms): 1 to 8,712 s each on 8 vCPUs (AMD EPYC 9755).", "r²SCAN single point, with a search for lower electronic states, in the DFT code, 16 runs (240 to 361 atoms): 27 to 117 s each on one H100.", "HSE06 stresses of the perfect crystal, for its lattice, in the DFT code (12 atoms): 42 s on 16 vCPUs (AMD EPYC).", "HSE06 single point, with a search for lower electronic states, in the DFT code, 5 runs (241 to 361 atoms): 93 to 239 s each on one H100.", "r²SCAN electronic permittivity of the perfect crystal (12 atoms): 29 s on 16 vCPUs (AMD EPYC).", "DD-PBE0 stresses of the perfect crystal, for its lattice, in the DFT code (12 atoms): 34 s on 16 vCPUs (AMD EPYC).", "DD-PBE0 single point, with a search for lower electronic states, in the DFT code, 5 runs (241 to 361 atoms): 102 to 283 s each on one H100.", "PBEsol stresses of the perfect crystal, for its lattice, in the DFT code (12 atoms): 10 s on 16 vCPUs (AMD EPYC).", "PBEsol single point, with a search for lower electronic states, in the DFT code, 6 runs (241 to 361 atoms): 21 to 41 s each on one H100.", "r²SCAN single point, with a search for lower electronic states, in the DFT code (360 atoms): 55 s on one H200.", "HSE06 single point, with a search for lower electronic states, in the DFT code, 2 runs (240 to 360 atoms): 86 to 177 s each on one H200.", "DD-PBE0 single point, with a search for lower electronic states, in the DFT code, 2 runs (240 to 360 atoms): 99 to 208 s each on one H200.", "r²SCAN band edges of the perfect crystal (12 atoms): 5 s on 16 vCPUs (AMD EPYC).", "HSE06 band edges of the perfect crystal (12 atoms): 14 s on 16 vCPUs (AMD EPYC).", "DD-PBE0 band edges of the perfect crystal (12 atoms): 16 s on 16 vCPUs (AMD EPYC).", "PBEsol band edges of the perfect crystal (12 atoms): 4 s on 16 vCPUs (AMD EPYC).", "r²SCAN relaxations of forms, paths and saddles in the DFT code, 27 runs (241 atoms): 211 to 2,390 s each on 16 vCPUs (AMD EPYC 9755, Intel Xeon 6975P-C, Intel Xeon Platinum 8488C).", "PBEsol single point, with a search for lower electronic states, in the DFT code (240 atoms): 21 s on one H200."]}